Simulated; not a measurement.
{"formula": "MgSn(SO4)2", "space_group": "C2/m", "property": "dielectric response", "method": {"name": "r²SCAN perturbation theory, at 0 K", "program": "dft", "known_error": "In our tests against measurements, in r²SCAN, electronic permittivities of main-group and closed-shell compounds were typically 4% too high (65 crystals)."}, "notes": ["The indices and the reflectance, at normal incidence, hold well below the gap and above the vibrations, and the polarisability is by Clausius and Mossotti's relation. A single permittivity is a mean over directions, and the single index and the reflectance follow from the mean electronic permittivity. The principal indices are listed lowest first, and the birefringence is their spread.", "Tensors have x along a and y in the plane of a and b, and a Born tensor is that of the atom at its site's listed position, with a row for each direction of the field. An element's sites are numbered in the structure's order.", "The listed frequencies are harmonic, at Γ and transverse, with each degenerate set given once, and a negative one is imaginary. Stability away from Γ wasn't calculated.", "The values leave out spin–orbit coupling.", "The remaining notes are on the crystal's structure and ground state.", "The gap in r²SCAN is typically 20 to 30% too narrow, by our tests."], "caution": "Some of these results are doubtful; see the notes after them.", "values": {"static_permittivity": null, "electronic_permittivity": 2.99, "ionic_permittivity": null, "refractive_index": 1.73, "principal_refractive_indices": [1.713, 1.724, 1.754], "birefringence": 0.041, "reflectance_below_the_gap": 0.072, "electronic_polarisability_Å3_per_formula_unit": 14.9, "static_permittivity_tensor": null, "electronic_permittivity_tensor": [[2.96, 0, 0.02], [0, 3.08, 0], [0.02, 0, 2.95]], "born_charges_e": [{"site": "Mg", "mean": 2.43, "tensor": [[2.34, 0, -0.28], [0, 2.21, 0], [0.37, 0, 2.75]]}, {"site": "Sn", "mean": 3.43, "tensor": [[3.35, 0, 0.17], [0, 3.33, 0], [-0.44, 0, 3.62]]}, {"site": "S", "mean": 3.86, "tensor": [[3.6, 0, -0.44], [0, 4.47, 0], [0.6, 0, 3.52]]}, {"site": "O1", "mean": -1.51, "tensor": [[-1.8, 0, -0.62], [0, -1.02, 0], [-0.96, 0, -1.73]]}, {"site": "O2", "mean": -1.68, "tensor": [[-2.03, 0, 0.89], [0, -1.19, 0], [0.61, 0, -1.8]]}, {"site": "O3", "mean": -1.8, "tensor": [[-1.31, -0.89, 0.11], [-0.86, -2.51, -0.3], [-0.11, -0.23, -1.59]]}], "infrared_active_frequencies_cm-1": [-11, 4, 92, 110, 134, 165, 283, 311, 392, 431, 457, 584, 598, 649, 999, 1035, 1054, 1207], "permittivity_that_each_adds": null, "other_optical_frequencies_cm-1": [104, 126, 153, 162, 212, 271, 436, 475, 592, 596, 663, 1005, 1034, 1095, 1257], "highest_polar_longitudinal_frequency_cm-1": 1289}, "structure": {"cell": {"a": 8.174, "b": 5.226, "c": 7.344, "beta": 92.96}, "sites": [["Mg", "2a", 0, 0, 0], ["Sn", "2c", 0, 0, 0.5], ["S", "4i", 0.3643, 0, 0.223], ["O", "4i", 0.2382, 0, 0.0764], ["O", "4i", 0.2991, 0, 0.4071], ["O", "8j", 0.0307, 0.2678, 0.7925]], "relaxed_in": "r²SCAN", "starting_structure": "a calculated one from the Alexandria database"}, "ground_state": {"method": "r²SCAN", "program": "dft", "energy_above_hull_meV_per_atom": 51, "magnetic_order": "none"}, "notes_on_the_results": {"notes": ["The static permittivity is too unsure to count as a result. A polar vibration, at 11i cm⁻¹, is too near zero to tell whether the crystal would distort, since for such a vibration a real frequency under 22 cm⁻¹ can't be told from an imaginary one. From the electrons and the real vibrations alone, the static permittivity would be 2241 along b, and from 5.25 to 13.7 in the plane of a and c, with a mean of 753. That leaves out a polar vibration that came out imaginary or at zero, so a real crystal's value may be far higher for a field along that vibration's dipole.", "The lowest optical vibration's kinetic energy is 63% Sn and 23% O, and the highest one's 58% O and 42% S.", "The structure's symmetry forbids piezoelectricity."]}, "run_times": {"this_property": ["r²SCAN DFPT Γ-point phonons, permittivity and Born charges with their ground state (12 atoms, 63 k-points, further k-points of its own for the field's response): 10 s on 16 vCPUs (AMD EPYC)."]}}